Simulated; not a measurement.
{"formula": "Ca6TaO8", "space_group": "Fm-3m", "property": "band gap", "method": {"name": "HSE06, without phonons or spin–orbit coupling", "program": "dft", "known_error": "In our tests HSE06 and r²SCAN disagreed on which magnets are half-metals, as on Co₂MnSi and Co₂FeSi, and we have no test of one spin's gap against measurement."}, "notes": ["HSE06 exaggerates a metal's splitting of the spins, and can make a half-metal of one that really has no such gap, or no moments.", "The calculation keeps the crystal's symmetry, so it could miss a gap that needs orbitals or charges to order, or atoms to pair.", "An atomic sphere holds only a third to three quarters of a 4d or 5d ion's spin.", "The remaining notes are on the crystal's structure and ground state.", "Without a U, r²SCAN can turn an insulating oxide or halide with moments into a metal.", "r²SCAN can give a metal moments that are too large, or that the real one lacks, and can choose the wrong order."], "caution": "Some of these results are doubtful; see the notes after them.", "structure": {"cell": {"a": 9.482}, "sites": [["Ca", "24d", 0, 0.25, 0.25], ["Ta", "4a", 0, 0, 0], ["O", "8c", 0.25, 0.25, 0.25], ["O", "24e", 0.2162, 0, 0]], "relaxed_in": "r²SCAN", "starting_structure": "a calculated one from the Alexandria database"}, "values": {"band_gap_eV": 0.0, "gap_of_one_spin_eV": 5.77, "sizes_of_the_largest_moments_within_atomic_spheres_μB": {"Ta": 0.34}}, "ground_state": {"method": "r²SCAN", "program": "dft", "energy_above_hull_meV_per_atom": 77, "band_gap_eV": 0.0, "band_gap_with_spin_orbit_eV": 0.0, "magnetic_order": "ferromagnetic", "kind_of_order_is_decided_in_this_method": false}, "notes_on_the_results": {"notes": ["The bands touch, cross or nearly do, so any gap is under 0.05 eV.", "The band edges aren't followed once the gap has closed, so how far the bands overlap or have crossed is unknown.", "It is a half-metal in HSE06: the minority spin has a gap of 5.77 eV, with the Fermi level about 5.6 eV above the gap's lower edge.", "HSE06's state is the lower of two that were found with the d or f orbitals filled differently, by 9 meV per atom.", "In r²SCAN it isn't a half-metal.", "HSE06's run for the gap ends with other moments than the ground state's: the net moment per formula unit goes from 0.24 to 1.00 μB.", "The remaining notes are on the crystal's structure and ground state.", "The magnetic order is undecided, since the lowest states are too close to rank with confidence.", "The ground state's Fermi level lies about 0.4 eV above a gap of about 4.5 eV, with 1 electron between them for every 15 atoms."]}, "run_times": {"this_property": ["HSE06 single point, 2 runs (15 atoms, 4×4×4 k-mesh, spin-polarised): 42 to 69 s each on 16 vCPUs (AMD EPYC).", "PBEsol+U single point (15 atoms, 16 k-points, spin-polarised): 6 s on 4 vCPUs (AMD EPYC).", "PBEsol+U search for the lowest filling of the orbitals (15 atoms, 16 k-points, spin-polarised, light settings): 64 s on 4 vCPUs (AMD EPYC).", "PBEsol+U single point (15 atoms, 16 k-points, spin-polarised): 8 s on 4 vCPUs (AMD EPYC).", "Together these used 35 vCPU-minutes."]}}